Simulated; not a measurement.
{"title": "A matched pair for the selective deposition of Mo: Mo(CO)₆, with no inhibitor, on Mo(110) and on H-terminated Si₃N₄", "precursor": "Mo(CO)₆ [hexacarbonylmolybdenum]", "co-reactant": "H₂ [hydrogen]", "series": ["Selective deposition: each precursor, with no inhibitor, on two surfaces. The first is bare Mo(110), and the second is β-Si₃N₄(0001) with 6.0 Si–H and 6.0 NH per nm²", "Selective deposition: Mo(CO)₆ [hexacarbonylmolybdenum], with no inhibitor, on two surfaces. The first is bare Mo(110), and the second is each member in turn"], "method": "Plane-wave PAW DFT, on periodic slabs. Learned potentials quenched any glass and proposed the poses and paths, and r²SCAN+rVV10 refined the lowest, so it gives the structures, bond lengths and charges. The other functionals' energies are single points on those structures, with hybrids only where the slab has a gap. A lower pose or path may exist, and only a few sorts of first reaction were searched.", "known_errors": "Such calculations failed our test of whether they predict a measured selectivity. A kinetic rule, which we fixed beforehand, turned their energies into a call of growth on one surface, on the other, or with no selectivity. It was right for 22 of 50 published cases (44%), where always saying “no selectivity” is right for 25. Of the 25 selective cases it got 6 and had 3 backwards, and it called 9 of the other 25 selective. Where all the functionals agreed it was right for 19 of 38. On 24 further cases it got 11, as does that same guess. This tests the slabs, the energies and that rule together, and says nothing of any one energy's accuracy. The simpler comparisons of rates that are given here weren't tested themselves, and neither they nor the methods' agreement should be read as a forecast of whether or where a film grows. Each surface is one small, ideal patch, which is taken to stay as it is. A rate is that of the most reactive site that was found, however scarce, so a face with few such sites can seem as reactive as one with many. Steps, grain boundaries, dirt, later reactions, the precursor's decomposition in the gas and the growth of nuclei are left out, so a ratio of first steps' rates isn't a film's selectivity. This method's transition states missed our check against measurements: r²SCAN+rVV10 put 18 of 19, mostly of small molecules on silicon and metals, lower against the gas than experiments do, and was off by 0.38 eV on average (76% of their mean size, or 3.7 decades in a rate at 250 °C), and rev-vdW-DF2 by 0.30 eV (59%). A second check judged r²SCAN+rVV10's mean errors by pass marks that we fixed beforehand. Its measurements are mostly of small molecules, and its desorptions mostly of weakly bound ones, near 200 K. The 55 free-energy barriers to desorption from metals were 22% off, mostly too high, which passes, but is no better than guessing one value for all (rev-vdW-DF2 was 30% off, mostly too low, and misses). Without Au and Ag r²SCAN+rVV10's error is 32%, which would miss. The 31 on bare oxides and graphite were 18% off, which passes (rev-vdW-DF2 was 29% off, and misses). The 20 prefactors of desorption were 1.5 decades off, mostly too high, which only just passes, but is no better than guessing one value for all. The 16 free-energy barriers to a first reaction on metals were 26% off, mostly too low, which misses (rev-vdW-DF2 was 26% off, mostly too low, and misses). The 14 free-energy barriers to a layer's decomposition on metals were 51% off, mostly too high, which misses, and is no better than guessing one value for all (rev-vdW-DF2 was 50% off, and misses). The worst was four times too high, in a perfect layer that left its fragments no free site, and 3 more layers gave no value. The 10 chances that a precursor reacts at a collision were 4.2 decades off, too high in 8, which misses, and is no better than guessing one value for all (rev-vdW-DF2 was 4.0 decades off, too high in 8, and misses). About half of those references are our estimates from the dose that saturates a face, whereas the calculation is for its best site. The 12 chances that H₂ or CH₄ reacts at a collision with a metal were 1.6 decades off, too high in 12, which passes (rev-vdW-DF2 was 1.0 decades off, too high in 10, and passes). The 43 full layers' densities were 27% off, which misses. On metals the outcome was right for 42 of 43 molecules that react on heating, and 18 of 27 that leave whole, which misses. Another 5 of its slowest cases hadn't ended. No rate was checked for a precursor of Mo, Ru or Hf, on a native oxide, or for any precursor on a layer.", "definitions": "Energies are electronic ones, in eV, with no zero-point term. A binding energy, a top and a reaction energy count from the surface and the molecule apart, and are negative where they lie lower. A reaction's top is its highest saddle, or what stands in for one, and its products may lie higher still. Its barrier is that top above the whole molecule's bound state, as it's given. No barrier was searched between that state and the gas or a path's start, so the desorption barrier is taken as the binding's size. A reaction's values are those of the site where its path was followed, and its product may lie lower at another. A table of the fastest reaction's rates takes each method's own fastest at each temperature. A star marks what is bound to the surface, and ·H a molecule or ligand that has taken up a hydrogen.", "rates": {"about": "Rates are by transition-state theory, from each named method's energies on r²SCAN+rVV10's structures, with a value for each temperature. The spread is the range of the methods' logarithms. rev-vdW-DF2 and optB88-vdW are close kin, so their agreement shows little. Gases are ideal, with their translation, rigid rotation, symmetry number and spin. Calculated vibrations are r²SCAN+rVV10's harmonic ones, of the whole molecule and of the surface's light atoms that it engages. A small imaginary one counts as real, and any under 50 cm⁻¹ is raised to that. Every site is taken to cover 0.2 nm², to match the calculated one, to ignore its neighbours and to trap each molecule that strikes it while it's empty. Desorption follows from that by detailed balance. “At once” marks a constant over kT/h, about 10¹³ s⁻¹, where this theory fails and no spread is given. A reaction's rate is how fast an unreacted site is converted for good, if that were its only reaction. A product can fall back until its by-product leaves, or until a further step uses it up, which is assumed to take a second. Only the time that a site spends unreacted is counted, so a rate can exceed that step's. An H atom that splits off an arriving molecule on a metal is assumed not to return. The rate includes the wait for a molecule, so it can't exceed the collisions, and methods that all reach that limit may still differ on the barrier. Tunnelling, other conformers and a weakly bound molecule's free gliding are left out, so the spread isn't the whole error. These are single steps on an ideal face, and not rates of growth.", "celsius": [150, 250, 350], "pressures_Pa": {"precursor": 10, "co-reactant": 100}}, "surfaces": {"Mo(110)": {"is": "bare Mo(110)", "work_function_eV": {"r²SCAN+rVV10": 4.74}}, "H-terminated Si₃N₄": {"is": "β-Si₃N₄(0001) with 6.0 Si–H and 6.0 NH per nm²", "note": "The crystal's own narrow channels run straight through the slab, to its held back.", "slab's_band_edges_from_the_vacuum_eV": {"r²SCAN+rVV10": {"highest_filled": -5.17, "lowest_empty": -0.59}, "HSE06-D3(BJ)": {"highest_filled": -5.73, "lowest_empty": -0.74}}}}, "precursor_on_the_clean_surfaces": {"Mo(110)": {"cell": "1.12 nm², 64 atoms before the gas, 3×3 k-points and 540 eV", "doubts": ["Some of these results are doubtful; see the notes after them."], "whole_molecule": {"held_by": "9 bonds between its C and the face's Mo, 4 bonds between its Mo and the face's Mo and 5 bonds between its O and the face's Mo", "shortest_distances_Å": {"its C to the face's Mo": 2.02, "its Mo to the face's Mo": 2.69, "its O to the face's Mo": 2.12}, "its_most_stretched_bond": "Mo–C, by 22%", "bader_charge_of_the_bound_molecule_e": -3.18, "binding_energy_eV": {"r²SCAN+rVV10": -5.35, "rev-vdW-DF2": -4.77, "optB88-vdW": -4.51, "spread": "0.84 eV (16%)"}, "vibrations": "calculated", "desorption": {"log10_prefactor_per_second_at_250_C": 20.0, "log10_rate_constant_per_second": {"r²SCAN+rVV10": [-44.3, -32.0, -23.7], "rev-vdW-DF2": [-37.4, -26.4, -19.0], "optB88-vdW": [-34.3, -23.9, -16.9], "spread": [10.0, 8.1, 6.8]}}}, "fastest_reaction_by_r²SCAN+rVV10_at_250_C": {"equation": "Mo(CO)₆ → Mo(CO)₅* + CO*", "doubts": ["Some of these results are doubtful; see the notes after them."], "sort": "scission of its Mo–CO bond", "lengths_at_its_top_Å": {"Mo–C, parting": 2.7}, "bader_charge_of_the_gas's_atoms_at_its_end_e": -3.06, "barrier_eV": {"r²SCAN+rVV10": 0.04, "rev-vdW-DF2": 0.15, "optB88-vdW": 0.19, "spread": "0.15 eV"}, "top_eV": {"r²SCAN+rVV10": -5.31, "rev-vdW-DF2": -4.62, "optB88-vdW": -4.32, "spread": "0.99 eV (19%)"}, "reaction_energy_eV": {"r²SCAN+rVV10": -5.92, "rev-vdW-DF2": -5.3, "optB88-vdW": -5.03, "spread": "0.89 eV (15%)"}, "vibrations": "calculated", "log10_prefactor_per_second_at_250_C": 12.5, "notes_on_the_results": {"doubts": ["One of its bonds parts where no saddle was located, so its saddle is that of another stage.", "Its reaction energy is that of a lower form of the product, to which no way was calculated."]}}, "log10_rate_of_the_fastest_reaction_per_site_per_second": {"r²SCAN+rVV10": [4.2, 4.1, 4.1], "rev-vdW-DF2": [4.2, 4.1, 4.1], "optB88-vdW": [4.2, 4.1, 4.1], "spread": [0.0, 0.0, 0.0]}, "notes_on_the_results": {"doubts": ["The bound molecule has a bond far longer than in the gas (Mo–C, by 22%), so it's only loosely called whole."]}}, "H-terminated Si₃N₄": {"cell": "1.50 nm², 141 atoms before the gas, 1×1 k-points and 540 eV", "whole_molecule": {"held_by": "no bond or hydrogen bond, going by distances", "shortest_distances_Å": {"its O to the face's H": 2.4}, "bader_charge_of_the_bound_molecule_e": -0.03, "binding_energy_eV": {"r²SCAN+rVV10": -0.47, "rev-vdW-DF2": -0.38, "optB88-vdW": -0.57, "HSE06-D3(BJ)": -0.59, "ωB97M-V": -0.54, "spread": "0.21 eV (45%)"}, "vibrations": "calculated", "desorption": {"log10_rate_constant_per_second": {"r²SCAN+rVV10": [12.3, "at once", "at once"], "rev-vdW-DF2": ["at once", "at once", "at once"], "optB88-vdW": [11.2, 12.2, 12.9], "HSE06-D3(BJ)": [10.9, 12.0, 12.7], "ωB97M-V": [11.5, 12.5, "at once"]}}}, "reactions": "None was found, of the sorts that are searched."}}, "co_reactant_on_the_clean_surface": {"Mo(110)": {"cell": "1.12 nm², 64 atoms before the gas, 3×3 k-points and 510 eV", "whole_molecule": {"held_by": "2 bonds between its H and the face's Mo", "shortest_distances_Å": {"its H to the face's Mo": 1.88}, "its_most_stretched_bond": "H–H, by 17%", "bader_charge_of_the_bound_molecule_e": -0.17, "binding_energy_eV": {"r²SCAN+rVV10": -0.5, "rev-vdW-DF2": -0.4, "optB88-vdW": -0.35, "spread": "0.15 eV (30%)"}, "vibrations": "calculated", "desorption": {"log10_prefactor_per_second_at_250_C": 14.5, "log10_rate_constant_per_second": {"r²SCAN+rVV10": [9.2, 10.2, 10.9], "rev-vdW-DF2": [10.3, 11.1, 11.7], "optB88-vdW": [10.9, 11.6, 12.1], "spread": [1.7, 1.4, 1.2]}}}, "fastest_reaction_by_r²SCAN+rVV10_at_250_C": {"equation": "H₂ → H* + H*", "sort": "scission of its H–H bond", "lengths_at_its_top_Å": {"H–H, parting": 1.06}, "bader_charge_of_the_gas's_atoms_at_its_end_e": -0.98, "barrier_eV": {"r²SCAN+rVV10": 0.05, "rev-vdW-DF2": 0.07, "optB88-vdW": 0.08, "spread": "0.03 eV"}, "top_eV": {"r²SCAN+rVV10": -0.45, "rev-vdW-DF2": -0.34, "optB88-vdW": -0.27, "spread": "0.18 eV (40%)"}, "reaction_energy_eV": {"r²SCAN+rVV10": -1.62, "rev-vdW-DF2": -1.41, "optB88-vdW": -1.33, "spread": "0.29 eV (18%)"}, "vibrations": "calculated"}, "log10_rate_of_the_fastest_reaction_per_site_per_second": {"r²SCAN+rVV10": [6.3, 6.2, 6.2], "rev-vdW-DF2": [6.3, 6.2, 6.1], "optB88-vdW": [6.2, 6.2, 6.1], "spread": [0.1, 0.0, 0.1]}}}, "comparison": {"about": "These are calculated steps on ideal slabs, and no forecast of whether or where a film grows, even where the methods agree. A rule that we built on such steps called 22 of 50 published cases of selective deposition rightly (44%), where always saying “no selectivity” gets 25. What follows comes from the same states as the rates above. The precursor's uptake is how often an empty site gains it for at least a second. Where the bound molecule stays that long, every collision is assumed to count, less any that a calculated saddle before that state turns back. Otherwise it's the collisions times the chance of its likeliest reaction that leaves its central atom there. It has a range where a product can fall back or carry that atom off, or where the whole molecule, if it ignored its neighbours, would fill most sites but leaves within a second, as the further step that uses that state up takes a second or no time. Where r²SCAN+rVV10 has a by-product leave within that second, its calculated exit is the further step, and gives no range.", "at_250_C": "By r²SCAN+rVV10, on Mo(110) the precursor binds by 5.4 eV and stays, and is assumed to be taken up at every collision, which is an upper limit, as any barrier on its way in is left out. On Mo(110) its bound state already has a bond far longer than in the gas, and so is partly reacted. On H-terminated Si₃N₄ the precursor soon desorbs, and has no reaction, as far as our few DFT runs show, that leaves its central atom there."}, "run_times": {"about": "Measured hours of all the calculations that this pair draws on, most of which other records share. A card is a GPU.", "programs": ["dft", "dft", "PET-MAD-S 1.6.0", "simple-dftd3 1.7"], "r²SCAN+rVV10": {"core_hours": 204.9}, "rev-vdW-DF2": {"core_hours": 13.99}, "optB88-vdW": {"core_hours": 14.27}, "HSE06-D3(BJ)": {"core_hours": 3.34}, "ωB97M-V": {"core_hours": 7.94, "card_hours": 0.01}, "searches, and other runs": {"core_hours": 106.11, "card_hours": 0.05}}}